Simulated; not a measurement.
{"formula": "C18H48Si4Sn", "space_group": "R3", "property": "electric field gradients and quadrupole couplings", "method": {"name": "r²SCAN+rVV10", "program": "dft", "known_error": "In our tests on 74 crystals, 83 quadrupole couplings of various elements lay typically 10% from the measured ones, and within 25% four times in five, though small ones can be far off."}, "notes": ["The gradients are for atoms at rest. Vzz is the tensor's principal value of largest size. A coupling is the size of eQVzz/h, for the isotope's tabulated quadrupole moment Q (Stone, IAEA, INDC(NDS)-0833, 2021). A site's number counts its element's sites in the structure's order.", "Spin–orbit coupling is left out, which can move the gradients at and beside Sn. In our tests it moved some heavy elements' by next to nothing, and Bi's in Bi₂Se₃ by over half.", "Our tests had no ²H. Where water or a CH₃, NH₃ or NH₄ group turns, a measured coupling is an average, and can be far smaller.", "The remaining notes are on the crystal's structure and ground state.", "In a crystal of molecules, the gap in r²SCAN+rVV10 was typically 35 to 45% narrower than by G₀W₀ in our tests."], "structure": {"cell": {"a": 14.391, "c": 10.905}, "sites": [["Sn", "3a", 0, 0, 0], ["Si", "3a", 0, 0, 0.2364], ["Si", "9b", 0.1868, 0.0629, 0.9066], ["C", "9b", 0.0098, 0.2636, 0.9716], ["C", "9b", 0.0742, 0.8524, 0.2562], ["C", "9b", 0.1224, 0.7326, 0.5996], ["C", "9b", 0.1368, 0.113, 0.2875], ["C", "9b", 0.1651, 0.1098, 0.4221], ["C", "9b", 0.1714, 0.0375, 0.7366], ["H", "9b", 0.006, 0.8927, 0.4842], ["H", "9b", -0.0063, 0.2648, 0.0693], ["H", "9b", 0.0225, 0.5721, 0.2249], ["H", "9b", 0.0483, 0.1826, 0.7165], ["H", "9b", 0.0196, 0.3366, 0.591], ["H", "9b", 0.0326, 0.4626, 0.6266], ["H", "9b", 0.0604, 0.7726, 0.2804], ["H", "9b", 0.0764, 0.6529, 0.5583], ["H", "9b", 0.0938, 0.8652, 0.1585], ["H", "9b", 0.0889, 0.2342, 0.3066], ["H", "9b", 0.1027, 0.7246, 0.6973], ["H", "9b", 0.1219, 0.0667, 0.695], ["H", "9b", 0.1617, 0.4169, 0.3582], ["H", "9b", 0.1681, 0.0373, 0.4446], ["H", "9b", 0.1549, 0.7324, 0.1103], ["H", "9b", 0.1951, 0.1039, 0.2311]], "relaxed_in": "r²SCAN+rVV10", "starting_structure": "a measured one from the Crystallography Open Database"}, "values": {"sites": {"Sn": {"Vzz_1e21_V_per_m2": -2.03, "asymmetry": 0.0}, "Si1": {"Vzz_1e21_V_per_m2": 2.77, "asymmetry": 0.0}, "Si2": {"Vzz_1e21_V_per_m2": 1.61, "asymmetry": 0.07}, "C1": {"Vzz_1e21_V_per_m2": -1.03, "asymmetry": 0.04}, "C2": {"Vzz_1e21_V_per_m2": 0.55, "asymmetry": 0.22}, "C3": {"Vzz_1e21_V_per_m2": -1.05, "asymmetry": 0.1}, "C4": {"Vzz_1e21_V_per_m2": -1.25, "asymmetry": 0.3}, "C5": {"Vzz_1e21_V_per_m2": 0.55, "asymmetry": 0.22}, "C6": {"Vzz_1e21_V_per_m2": -0.98, "asymmetry": 0.2}, "H1": {"Vzz_1e21_V_per_m2": 2.8, "asymmetry": 0.02, "Vzz_axis": "towards a neighbouring C", "isotope": "2H", "quadrupole_coupling_size_MHz": 0.193, "highest_NQR_line_MHz": 0.146}, "H2": {"Vzz_1e21_V_per_m2": 2.87, "asymmetry": 0.03, "Vzz_axis": "towards a neighbouring C", "isotope": "2H", "quadrupole_coupling_size_MHz": 0.199, "highest_NQR_line_MHz": 0.15}, "H3": {"Vzz_1e21_V_per_m2": 2.83, "asymmetry": 0.03, "Vzz_axis": "towards a neighbouring C", "isotope": "2H", "quadrupole_coupling_size_MHz": 0.196, "highest_NQR_line_MHz": 0.148}, "H4": {"Vzz_1e21_V_per_m2": 2.86, "asymmetry": 0.03, "Vzz_axis": "towards a neighbouring C", "isotope": "2H", "quadrupole_coupling_size_MHz": 0.198, "highest_NQR_line_MHz": 0.15}, "H5": {"Vzz_1e21_V_per_m2": 2.84, "asymmetry": 0.03, "Vzz_axis": "towards a neighbouring C", "isotope": "2H", "quadrupole_coupling_size_MHz": 0.196, "highest_NQR_line_MHz": 0.149}, "H6": {"Vzz_1e21_V_per_m2": 2.87, "asymmetry": 0.03, "Vzz_axis": "towards a neighbouring C", "isotope": "2H", "quadrupole_coupling_size_MHz": 0.199, "highest_NQR_line_MHz": 0.151}, "H7": {"Vzz_1e21_V_per_m2": 2.75, "asymmetry": 0.02, "Vzz_axis": "towards a neighbouring C", "isotope": "2H", "quadrupole_coupling_size_MHz": 0.19, "highest_NQR_line_MHz": 0.144}, "H8": {"Vzz_1e21_V_per_m2": 2.87, "asymmetry": 0.03, "Vzz_axis": "towards a neighbouring C", "isotope": "2H", "quadrupole_coupling_size_MHz": 0.199, "highest_NQR_line_MHz": 0.15}, "H9": {"Vzz_1e21_V_per_m2": 2.79, "asymmetry": 0.02, "Vzz_axis": "towards a neighbouring C", "isotope": "2H", "quadrupole_coupling_size_MHz": 0.193, "highest_NQR_line_MHz": 0.146}, "H10": {"Vzz_1e21_V_per_m2": 2.78, "asymmetry": 0.03, "Vzz_axis": "towards a neighbouring C", "isotope": "2H", "quadrupole_coupling_size_MHz": 0.192, "highest_NQR_line_MHz": 0.146}, "H11": {"Vzz_1e21_V_per_m2": 2.87, "asymmetry": 0.03, "Vzz_axis": "towards a neighbouring C", "isotope": "2H", "quadrupole_coupling_size_MHz": 0.198, "highest_NQR_line_MHz": 0.15}, "H12": {"Vzz_1e21_V_per_m2": 2.89, "asymmetry": 0.03, "Vzz_axis": "towards a neighbouring C", "isotope": "2H", "quadrupole_coupling_size_MHz": 0.2, "highest_NQR_line_MHz": 0.151}, "H13": {"Vzz_1e21_V_per_m2": 2.86, "asymmetry": 0.03, "Vzz_axis": "towards a neighbouring C", "isotope": "2H", "quadrupole_coupling_size_MHz": 0.198, "highest_NQR_line_MHz": 0.15}, "H14": {"Vzz_1e21_V_per_m2": 2.83, "asymmetry": 0.02, "Vzz_axis": "towards a neighbouring C", "isotope": "2H", "quadrupole_coupling_size_MHz": 0.196, "highest_NQR_line_MHz": 0.148}, "H15": {"Vzz_1e21_V_per_m2": 2.76, "asymmetry": 0.02, "Vzz_axis": "towards a neighbouring C", "isotope": "2H", "quadrupole_coupling_size_MHz": 0.19, "highest_NQR_line_MHz": 0.144}, "H16": {"Vzz_1e21_V_per_m2": 2.71, "asymmetry": 0.04, "Vzz_axis": "towards a neighbouring C", "isotope": "2H", "quadrupole_coupling_size_MHz": 0.187, "highest_NQR_line_MHz": 0.142}}}, "ground_state": {"method": "r²SCAN+rVV10", "program": "dft", "energy_above_hull_meV_per_atom": 69, "magnetic_order": "none"}, "run_times": {"this_property": ["r²SCAN+rVV10 single point with electric field gradients (71 atoms, 4×4×4 k-mesh): 19 s on 16 vCPUs (AMD EPYC)."]}}